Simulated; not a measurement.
{"step": "cyclo[CCH2CH2CHCCHCH2CH]* → cyclo[CCCH2CH2CCHCH2CH]* + H*", "face": "Ir(111)", "about": "Part of a network of reactions for the thermal atomic layer deposition of Ir on itself. The slab was cut from the crystal at rev-vdW-DF2's lattice (a = 3.859 Å), and is 11.1 Å thick, with its lowest 67% of atoms held. In rev-vdW-DF2's tests of this slab with Cl, CO and an adatom, a finer k-mesh than the energies' moved an energy of adsorption by up to 0.02 eV (1.0%), a wider cell (where the site was the same) by 0.05 eV (2.3%), and more held layers by 0.06 eV (2.9%), where the percentages are of those energies' mean size.", "method": "Plane-wave PAW DFT in our DFT code. rev-vdW-DF2 made the structures and vibrations, from starts that learned potentials proposed, and r²SCAN+rVV10, optB88-vdW and RPBE are single points on those structures. optB88-vdW is close kin to rev-vdW-DF2, so their agreement shows little, and RPBE has no dispersion, so it binds large fragments too weakly. A star marks what is adsorbed. Each fragment is alone in its cell on a clean face, where a film that grows is crowded and rough. Energies are electronic, with no zero-point energy unless they say so. The slab is Ir96, with its lowest 64 atoms held, in a cell of 1.03 nm² by 27.5 Å, with a dipole correction. Its k-mesh is 2×2 shifted for structures and 3×3 shifted for energies, which are extrapolated from a Gaussian smearing of 0.2 eV. Each energy had a search for lower electronic states. rev-vdW-DF2's also tested for a magnet, and the other methods have spin only where it found one. Wavenumbers are with the slab held still, so by the reduced mass the stretch of a bond to one of its atoms is too low, by up to about half where that atom is much the lighter. Reactants and products are each at their lowest found, and apart, from runs that aren't among those timed here. Atoms count as bonded within 1.22 times the sum of their covalent radii plus 0.1 Å, and hollows of different stacking aren't told apart.", "search": "The learned potential PET-MAD began 18 scans and 40 guesses with the bonds half made, and refined the lowest, which it also tried at 24 other places. Another learned potential climbed from 32 copies of the lowest tops. DFT tried 1 of the lowest paths, and a lower one may exist. Moves between sites and conformers are taken to be faster than the step. One calculator jumped between all these structures, which is the likely cause of any warning on its trajectory's energy.", "known_errors": ["Against 15 barriers of small molecules on Ru, Rh, Ir and NiAl, derived from measurements (three are those of functionals that match molecular beams, one of them RPBE), the mean absolute error was 0.41 eV (46% of the mean size) in rev-vdW-DF2, 0.50 (55%) in r²SCAN+rVV10, 0.35 (39%) in optB88-vdW and 0.16 (18%) in RPBE. On average rev-vdW-DF2 put the 7 from the gas 0.56 eV (77%) too low, the 5 splittings on the surface 0.29 eV (31%) too low and the 3 recombinations 0.28 eV (22%) too high. In rev-vdW-DF2, 29 differences between them of over 0.2 eV (0.87 on average) were 58% off, and 86% had the right sign. So rev-vdW-DF2 missed our pass mark (0.2 eV and 25%, with differences under 50% off and 85% right in sign). RPBE met it. Trends between faces are barely tested. No measured case had a halogen, a precursor or a large ligand, or was on Mo or a silicide.", "A random 162 steps were searched again on PET-MAD alone, about three times as hard and from another seed. In rev-vdW-DF2 its top was over 0.1 eV lower (about 14% of a typical barrier) in 24, and that much higher in 11. Only 10 of the lower ones were converged saddles that lead to the products, and those were at most 0.5 eV lower.", "As a test of the program alone, VASP made r²SCAN+rVV10 single points on the same structures for 1099 steps of smaller fragments without spin. Its barriers differed from our DFT code's by a mean 0.004 eV (0.6% of their mean size), and by at most 0.03."], "outcome": "The top is a saddle that was converged on DFT's forces, with a negative curvature along its mode. DFT relaxations from its two sides gave the structures before and after it. Those could stop at 0.05 eV/Å, so either may be a shelf and no true minimum.", "top_above_the_reactants_eV": {"rev-vdW-DF2": 0.32, "r²SCAN+rVV10": 0.21, "optB88-vdW": 0.41, "RPBE": 0.36, "range": "0.20 eV, 62% of their mean size (0.20 eV without RPBE)"}, "reaction_energy_eV": {"rev-vdW-DF2": -0.29, "r²SCAN+rVV10": -0.42, "optB88-vdW": -0.24, "RPBE": -0.27, "range": "0.18 eV, 59% of their mean size (0.18 eV without RPBE)", "signs": "agree"}, "rates": {"about": "By transition-state theory, at kT/h over the highest in free energy of the top and the two sides, with no tunnelling, diffusion or count of equivalent paths. Where two fragments meet, a constant is per site, and is to be multiplied by both coverages. The adsorbate's atoms vibrate harmonically on a rigid slab, with imaginary modes and those under 50 cm⁻¹ raised to that, which understates the entropy of what is loosely bound.", "°C": [200, 300, 400], "forward": {"rev-vdW-DF2_zero_point_change_to_the_top_eV": -0.1, "rev-vdW-DF2_prefactor_over_the_top_at_300_°C_per_s": "1.1e+13", "log10_rate_constant_per_s": {"rev-vdW-DF2": [10.6, 11.1, 11.4], "r²SCAN+rVV10": [11.7, 12.0, 12.2], "optB88-vdW": [9.7, 10.3, 10.8], "RPBE": [10.2, 10.8, 11.2], "range": [2.0, 1.7, 1.4], "range_without_RPBE": [2.0, 1.7, 1.4]}}, "backward": {"rev-vdW-DF2_zero_point_change_to_the_top_eV": -0.02, "rev-vdW-DF2_prefactor_over_the_top_at_300_°C_per_s": "5.3e+12", "log10_rate_constant_per_s": {"rev-vdW-DF2": [6.3, 7.5, 8.2], "r²SCAN+rVV10": [6.1, 7.3, 8.1], "optB88-vdW": [6.0, 7.2, 8.0], "RPBE": [6.2, 7.4, 8.2], "range": [0.3, 0.3, 0.2], "range_without_RPBE": [0.3, 0.3, 0.2]}}}, "in_rev-vdW-DF2": {"apart": {"cyclo[CCH2CH2CHCCHCH2CH]*": "C to 2 Ir (×2); C to 1 Ir (×3)", "cyclo[CCCH2CH2CCHCH2CH]*": "C to 2 Ir (×3); C to 1 Ir (×2)", "H*": "H to 1 Ir"}, "along_the_path": {"before": {"eV_against_the_top_on_the_structures_mesh": -0.27, "parting_C16–H17_Å": 1.11, "bonded": "C to 2 Ir (×2); C to 1 Ir (×3)"}, "top": {"eV_against_the_top_on_the_structures_mesh": 0.0, "parting_C16–H17_Å": 1.46, "bonded": "C to 2 Ir (×3); C to 1 Ir (×2); H to 1 Ir"}, "after": {"eV_against_the_top_on_the_structures_mesh": -0.52, "parting_C16–H17_Å": 2.78, "bonded": "C to 2 Ir (×3); C to 1 Ir (×2); H to 2 Ir"}}, "at_the_top": {"bonds_to_the_slab_Å": {"C1–Ir(s)": [2.02, 2.2], "C2–Ir(s)": [2.17], "C7–Ir(s)": [2.13], "C9–Ir(s)": [2.05, 2.15], "C16–Ir(s)": [2.16, 2.19], "H17–Ir(s)": [1.67]}, "own_bonds_Å": {"C1–C2": 1.48, "C2–C4": 1.53, "C4–C7": 1.53, "C7–C9": 1.49, "C9–C10": 1.53, "C10–C13": 1.54, "C1–C16": 1.43, "C13–C16": 1.52}, "bader_charge_e": -0.44, "bader_charges_e": {"C1": -0.22, "C2": -0.07, "C4": 0.05, "C7": -0.08, "C9": -0.21, "C10": 0.04, "C13": 0.06, "C16": -0.17}, "work_function_eV": {"clean": 5.75, "with_it": 4.46}, "d_band_centre_of_the_bonded_atoms_when_clean_eV": -2.13, "largest_move_of_a_slab_atom_Å": 0.2, "wavenumbers_cm-1": "726i 157 169 216 235 269 303 345 395 413 441 461 525 572 623 637 685 699 776 807 846 871 893 929 952 985 991 1018 1076 1090 1154 1174 1177 1196 1258 1269 1287 1296 1324 1402 1404 1433 1892 2846 2892 2912 2936 2952 2964 2973 2996", "structure_Å": "C1 0.00 0.00 1.62; C2 0.22 1.38 2.11; H3 -0.66 1.79 2.62; C4 1.52 1.76 2.82; H5 1.56 1.28 3.82; H6 1.48 2.85 3.01; C7 2.82 1.45 2.07; H8 3.68 1.89 2.61; C9 3.06 0.03 1.71; C10 3.00 -1.06 2.78; H11 3.58 -1.94 2.43; H12 3.49 -0.70 3.70; C13 1.55 -1.51 3.05; H14 1.12 -0.96 3.91; H15 1.53 -2.58 3.31; C16 0.68 -1.25 1.83; H17 -0.22 -2.39 1.81; Ir(s) -1.25 -0.20 0.04; Ir(s) 1.62 -0.27 0.15; Ir(s) 0.15 2.19 0.09; Ir(s) 2.90 2.20 0.07; Ir(s) 4.31 -0.20 0.09; Ir(s) 0.16 -2.61 0.20"}}, "run_times": ["a search for a fragment's poses with the learned potential PET-MAD (113 atoms): 911 s on 16 vCPUs (AMD EPYC).", "a search for a step's saddles with the learned potential PET-MAD (113 atoms): 1,021 s on 16 vCPUs (AMD EPYC).", "rev-vdW-DF2 search for a saddle and its ends in our DFT code, with the learned potential PET-MAD choosing the steps (113 atoms): 632 s on 16 vCPUs (AMD EPYC).", "rev-vdW-DF2 relaxation of a slab in our DFT code (96 atoms): 58 s on 16 vCPUs (AMD EPYC).", "rev-vdW-DF2 single point on a slab in our DFT code, with a search for lower electronic states, 3 runs (96 to 113 atoms): 30 to 728 s each on 16 vCPUs (AMD EPYC).", "r²SCAN+rVV10 single point on a slab in our DFT code, with a search for lower electronic states, 2 runs (96 to 113 atoms): 206 to 379 s each on 16 vCPUs (AMD EPYC).", "optB88-vdW single point on a slab in our DFT code, with a search for lower electronic states, 2 runs (96 to 113 atoms): 52 to 132 s each on 16 vCPUs (AMD EPYC).", "RPBE single point on a slab in our DFT code, with a search for lower electronic states, 2 runs (96 to 113 atoms): 39 to 62 s each on 16 vCPUs (AMD EPYC).", "searches for saddles and their ends with a learned potential, and not DFT (113 atoms): 13 s on one shared H100.", "rev-vdW-DF2 force constants of an adsorbate by finite differences in our DFT code, 3 runs (113 atoms): 823 to 1,425 s each on 16 vCPUs (AMD EPYC)."]}